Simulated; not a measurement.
{"formula": "C4H17N2O12P3Zn2", "space_group": "Pc", "property": "band gap under pressure", "method": {"name": "r²SCAN+rVV10, from cells of slightly less and more volume with the shape and atoms relaxed, at 0 K", "program": "dft", "known_error": "In our tests of r²SCAN on nine mostly stiff crystals without moments, the gap's dE/d ln V was on average 1.0 eV from the measured one and its dE/dP 7 meV per GPa, though a soft crystal's error per GPa can be many times that."}, "notes": ["Its molecules, chains or layers are only weakly bound to one another, so the modulus, and any slope per GPa, is rough.", "The remaining notes are on the crystal's structure and ground state.", "The gap in r²SCAN+rVV10 is typically 20 to 30% too narrow, by our tests."], "values": {"gap_slope_with_pressure_meV_per_GPa": 92.8, "gap_slope_with_log_volume_eV": -3.19, "least_direct_gap_slope_with_log_volume_eV": -3.32, "hydrostatic_bulk_modulus_GPa": 34.4}, "structure": {"cell": {"a": 11.808, "b": 5.034, "c": 15.522, "beta": 129.05}, "sites": [["N", "2a", -0.0049, 0.0183, -0.0005], ["N", "2a", 0.4987, 0.2514, 0.6627], ["H", "2a", 0.0285, 0.0422, 0.576], ["H", "2a", 0.0109, 0.297, 0.2694], ["H", "2a", 0.0809, 0.0153, 0.9157], ["H", "2a", 0.1963, 0.3554, 0.5671], ["H", "2a", 0.1644, 0.2431, 0.0267], ["H", "2a", 0.2927, 0.0987, 0.6653], ["H", "2a", 0.3053, 0.2853, 0.2864], ["H", "2a", 0.3214, 0.2793, 0.4924], ["H", "2a", 0.3731, -0.0453, 0.5476], ["H", "2a", 0.4958, 0.4397, 0.6887], ["H", "2a", 0.5347, 0.1179, 0.7258], ["H", "2a", 0.5743, 0.2545, 0.6499], ["H", "2a", 0.6797, 0.2244, 0.2823], ["H", "2a", 0.8101, 0.2272, 0.9542], ["H", "2a", 0.9738, 0.4176, 0.0264], ["H", "2a", 0.9256, 0.1258, 0.4431], ["H", "2a", 0.8781, 0.3265, 0.8839], ["Zn", "2a", 0.4789, 0.1799, 0.9263], ["Zn", "2a", 0.8366, 0.208, 0.6241], ["C", "2a", 0.1224, 0.0415, 0.0009], ["C", "2a", 0.2418, 0.1567, 0.5798], ["C", "2a", 0.3551, 0.1556, 0.5625], ["C", "2a", 0.9078, 0.2669, 0.9633], ["P", "2a", 0.1573, 0.4295, 0.7745], ["P", "2a", 0.5756, 0.3159, 0.3728], ["P", "2a", 0.7423, 0.2845, 0.1784], ["O", "2a", 0.0341, 0.269, 0.6753], ["O", "2a", 0.0979, 0.4106, 0.3258], ["O", "2a", 0.2055, 0.3672, 0.2262], ["O", "2a", 0.2834, 0.269, 0.8686], ["O", "2a", 0.4598, 0.1859, 0.3774], ["O", "2a", 0.543, 0.2435, 0.2625], ["O", "2a", 0.5649, 0.3814, 0.877], ["O", "2a", 0.5922, 0.1753, 0.0855], ["O", "2a", 0.7284, 0.2112, 0.4675], ["O", "2a", 0.751, 0.4126, 0.6748], ["O", "2a", 0.7747, 0.2086, 0.2906], ["O", "2a", 0.863, 0.1541, 0.1817]], "relaxed_in": "r²SCAN+rVV10", "starting_structure": "a measured one from the Crystallography Open Database"}, "ground_state": {"method": "r²SCAN+rVV10", "program": "dft", "energy_above_hull_meV_per_atom": 43, "band_gap_eV": 5.3, "magnetic_order": "none"}, "notes_on_the_results": {"notes": ["With 2% less and more volume (steps of 0.02 in ln V), and the shape and atoms relaxed, the pressure changes by +0.71 and −0.66 GPa, which is a bulk modulus of 34.4 GPa. Each 1% of volume changes a by 0.31%, b by 0.41% and c by 0.53%, and the angles too.", "The r²SCAN+rVV10 gap changes by +62 meV when squeezed and by −65 meV when stretched, so dE/d ln V is −3.19 eV and dE/dP is 92.8 meV per GPa.", "The least direct gap changes by +65 meV when squeezed and by −67 meV when stretched, so its dE/d ln V is −3.32 eV and its dE/dP is 96.4 meV per GPa."]}, "run_times": {"this_property": ["r²SCAN+rVV10 relaxation in a fixed cell, 7 runs (80 atoms, 60 k-points): from 35 s (1 step) to 3.0 min (10 steps) on 16 vCPUs, summing to 11 min.", "r²SCAN+rVV10 single point with band energies, 3 runs (80 atoms, 16 k-points): from 14 s (bands at 19 k-points) to 23 s (bands at 49 k-points) on 16 vCPUs (AMD EPYC), summing to 56 s.", "Together these used 3.3 vCPU-hours."]}}